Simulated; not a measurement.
{"formula": "Na3Ta3WN8", "space_group": "R-3m", "property": "effective masses", "method": {"name": "r²SCAN without spin–orbit coupling or phonons, as the bare bands' conductivity masses, averaged over each edge's carriers at 300 K", "program": "The DFT code and BoltzTraP2 26.3.1", "known_error": "In our tests against HSE06 with spin–orbit coupling, r²SCAN's mean masses were 8% off for the electrons of 12 semiconductors and 13% off for the holes of nine, which were mostly too light."}, "notes": ["A carrier's mass is the harmonic mean over directions.", "The distance to the next band is the least at one k-point, among the states within 0.1 eV of the edge.", "Spin–orbit coupling on its heavy atoms can change the masses markedly.", "The remaining notes are on the crystal's structure and ground state.", "The gap in r²SCAN is typically 20 to 30% too narrow, by our tests."], "structure": {"cell": {"a": 6.176, "c": 17.103}, "sites": [["Na", "9d", 0.5, 0, 0.5], ["Ta", "9e", 0.5, 0, 0], ["W", "3a", 0, 0, 0], ["N", "6c", 0, 0, 0.2697], ["N", "18h", 0.1622, 0.8378, 0.0622]], "relaxed_in": "r²SCAN", "starting_structure": "a calculated one from the Alexandria database"}, "values": {"electron_mass_mₑ": 0.81, "electron_masses_by_direction_mₑ": {"in the ab plane": 0.61, "along c": 2.2}, "electron_density_of_states_mass_mₑ": 0.87, "effective_density_of_conduction_states_at_300_K_per_cm3": 2e+19, "conduction_bottom_at": "Γ", "distance_to_the_next_conduction_band_eV": 0.13, "hole_mass_mₑ": 0.4, "hole_masses_by_direction_mₑ": {"in the ab plane": 0.27, "along c": 12}, "hole_density_of_states_mass_mₑ": 1.8, "effective_density_of_valence_states_at_300_K_per_cm3": 6.2e+19, "valence_top_at": "Γ", "distance_to_the_next_valence_band_eV": 0.0}, "ground_state": {"method": "r²SCAN", "program": "dft", "energy_above_hull_meV_per_atom": 67, "magnetic_order": "none"}, "notes_on_the_results": {"notes": ["Two bands meet at the valence top, to within 5 meV."]}, "run_times": {"this_property": ["r²SCAN single point with band energies (15 atoms, 4×4×4 k-mesh, bands at 40 k-points): 13 s on 4 vCPUs (Intel Xeon).", "r²SCAN single point with band energies, 5 runs (15 atoms, 4×4×4 k-mesh): from 8 s (bands at 262 k-points) to 17 s (bands at 320 k-points) on 16 vCPUs (Intel Xeon), summing to 61 s.", "BoltzTraP2, band interpolation and Boltzmann transport (15 atoms, 6 bands, 753 irreducible k-points): 45 s on 4 vCPUs (AMD EPYC).", "Together these used 20 vCPU-minutes."]}}